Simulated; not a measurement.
{"formula": "Mg3Al14O24", "space_group": "Cm", "property": "point defect", "of": {"defect": "interstitial Al"}, "method": {"name": "r²SCAN supercell at one k-point, searched from several starting structures in PBEsol, corrected for its size, and set against HSE06's band edges", "program": "VASP 6.6.1, with our DFT code for the band edges and the permittivity, and pydefect 0.10.1 for the correction", "known_error": "This sort of defect wasn't checked systematically, but donors' levels deeper than 0.1 eV were 0.4 eV from measured ones on average, and anion vacancies' 0.6 eV; formation energies were 0.5 eV off for Schottky and Frenkel pairs, nearly all in halides, and a like calculation of neutral oxygen vacancies was 0.8 eV off."}, "notes": ["Charges from +3 to +1 were calculated, in a supercell of 82 atoms whose images lie 9.7 Å apart. There, at one mean-value k-point, away from Γ, VASP relaxed 16 defect structures with PBEsol, and then, with r²SCAN, the best at each charge that the defect held. A relaxation stops, often at its first step in the second functional, once it is predicted to gain under 4 meV more in the first or 8 meV in the second, and that gain is counted. One that runs out of steps may have up to 50 meV left. The size correction (after Kumagai and Oba) uses a static permittivity of 8.1 to 8.6 by axis.", "The remaining notes are on the crystal's structure and ground state.", "The gap in r²SCAN is typically 20 to 30% too narrow, by our tests."], "caution": "Some of these results are doubtful; see the notes after them.", "structure": {"cell": {"a": 18.573, "b": 5.679, "c": 8.019, "beta": 114.62}, "sites": [["Mg", "2a", 0, 0, 0], ["Mg", "2a", 0.1724, 0, 0.4174], ["Mg", "2a", 0.5067, 0, 0.755], ["Al", "2a", 0.0913, 0, 0.7106], ["Al", "2a", 0.3333, 0, 0.3383], ["Al", "2a", 0.4166, 0, 0.0467], ["Al", "2a", 0.588, 0, 0.2076], ["Al", "2a", 0.668, 0, 0.672], ["Al", "2a", 0.752, 0, 0.3736], ["Al", "2a", 0.8396, 0, 0.0851], ["Al", "2a", 0.9195, 0, 0.5448], ["Al", "4b", 0.004, 0.2481, 0.3804], ["Al", "4b", 0.1732, 0.2453, 0.0374], ["Al", "4b", 0.3337, 0.242, 0.7231], ["O", "2a", 0.0773, 0, 0.462], ["O", "2a", 0.0963, 0, 0.953], ["O", "2a", 0.2467, 0, 0.1356], ["O", "2a", 0.2669, 0, 0.6333], ["O", "2a", 0.4134, 0, 0.8079], ["O", "2a", 0.4235, 0, 0.2989], ["O", "2a", 0.5816, 0, 0.4526], ["O", "2a", 0.5979, 0, 0.9872], ["O", "2a", 0.7517, 0, 0.1263], ["O", "2a", 0.7557, 0, 0.6238], ["O", "2a", 0.9064, 0, 0.7604], ["O", "2a", 0.9242, 0, 0.3048], ["O", "4b", 0.0005, 0.2216, 0.608], ["O", "4b", 0.0052, 0.2798, 0.151], ["O", "4b", 0.1614, 0.2519, 0.7937], ["O", "4b", 0.1711, 0.2807, 0.279], ["O", "4b", 0.3358, 0.2706, 0.4615], ["O", "4b", 0.3471, 0.2528, 0.9654]], "relaxed_in": "r²SCAN", "starting_structure": "a calculated one from the Materials Project"}, "values": {"host_band_gap_eV": 6.43, "stable_charges": [3, 1], "further_charges_may_be_stable": true, "transition_levels": [{"charges": "+3/+1", "above_valence_band_eV": 5.55, "below_conduction_band_eV": 0.88}], "formation_energy_with_fermi_level_at_valence_band_top_eV": {"+3": -11.86, "+1": -0.75}, "formation_energy_with_fermi_level_in_mid_gap_eV": -2.21, "growth_for_these_energies": {"favours_the_defect": "most", "chemical_potentials_from_elements_at_0_K_eV": {"Al": 0.0}, "in_equilibrium_with": ["the phases into which the crystal would decompose, in its place", "elemental Al"]}, "opposite_growth": {"chemical_potentials_from_elements_at_0_K_eV": {"Al": -6.62}, "in_equilibrium_with": ["the phases into which the crystal would decompose, in its place", "O₂ gas at 1000 K and 1 bar", "solid Al₂O₃ from the Materials Project"], "adds_to_formation_energy_eV": 6.62}}, "ground_state": {"method": "r²SCAN", "program": "our DFT code", "energy_above_hull_meV_per_atom": 21, "magnetic_order": "none"}, "notes_on_the_results": {"notes": ["Aligned by the mean electrostatic potential, HSE06's valence-band top lies 0.92 eV below r²SCAN's, and its conduction-band bottom 0.12 eV above r²SCAN's, whose gap is 5.40 eV with the supercell's settings. Unless it is said below, a deep level stays put while those edges move, so its depth changes by that edge's shift.", "The level (+3/+1) is where those two charges cross, but the charge +2 may be stable between them, since the search for a trapped electron found only one that has at most a quarter of its orbital on any one atom, and whose depth this method can't give. Such a carrier can still be a small polaron that one atom shares with its neighbours. By r²SCAN or r²SCAN+rVV10, with the self-interaction taken out, most that we examined had over two thirds of their orbital on seven atoms. The charge of +1 may not be stable at all, since the state at a charge of +2 may lie lower.", "At a charge of +3, it has 6 O at 1.86 to 1.93 Å. At a charge of +1, it has 6 O at 1.87 to 1.96 Å.", "These energies put the crystal 21 meV per atom above its competing phases of other formulas, which is within the functional's error, so it is taken as level with them, which narrows the chemical potentials' range or fixes them.", "No run was made at a negative charge, since the search stops where PBEsol shows no level of the defect's own for more electrons, so such a state isn't ruled out. At charges of +3 and +1, seven of the structures began with this Al exchanged with a nearby Mg, or sharing its site. Low-lying results were relaxed at neighbouring charges too. The promising ones were relaxed with r²SCAN too, and were to count only where they lay over 0.05 eV below the best other structure. In VASP's runs with r²SCAN, those led to a lower structure than the rest of the search did, by 1.33 eV at +1. At +1 this Al still lies between the sites, and has taken no other element's. At +1 its highest filled orbital has its largest share on one of the host's Al atoms, 3.2 Å away. No barrier between the forms was calculated, so a higher one may persist, with other levels. With a shallow or a trapped carrier, the defect keeps the form that it has at the charge which binds that carrier. Once this Al has the site of one Mg, and that atom lies about 3.2 Å away or more, the two are taken as separate defects, and aren't counted here. In PBEsol such a pair lies below the structure that is counted, by about 0.1 eV at +3, with the Mg 3.4 Å away. So there, and perhaps at other charges, the defect is only metastable. Once it has parted, its energies, levels and stable charges would be those two defects', and not these.", "These further numbers aren't settled. A state at a charge of +2 isn't counted, since a carrier might trap itself more deeply. If it is counted, then by r²SCAN's own states, at +3, +2 and +1, the metastable (+3/+2) lies 0.79 eV below the conduction-band bottom. At a charge of +2 the search for a trapped electron found one that is bound by 1.48 eV, but only 17% of it lies on its leading atom. The distortion that traps the electron costs 2.45 eV, so that its light would peak at 2.51 eV.", "No charge more negative than +1 was calculated. The defect may rearrange again to take more carriers, so which of those are stable isn't known.", "These numbers aren't settled, and are only for information. With the Fermi level at the valence-band top, the formation energy came out at 5.60 eV at a charge of 0. Counted from the valence-band top, the runs put the level (+1/0) at 6.35 eV.", "O₂ is taken as no richer than at 1000 K and 1 bar, and all else is at 0 K. With the Fermi level less than 3.95 eV above the valence-band top its energy is below zero, so it would form until it had pushed the Fermi level back.", "The size correction reaches 3.1 eV, so the energy at a charge of +3 is less sure. Only its likeliest places were calculated, so a lower one may have been missed. Only the nearest neighbours are listed, so longer bonds may be left out. HSE06 often makes so wide a gap too narrow, by a few tenths of an eV or, in the widest, by over 2 eV, so levels may lie further from one edge or both than is given, and one just inside the true gap may be missed. The edges' error also passes into the formation energies of charged states, and of those with a shallow or localised carrier.", "Not all of r²SCAN's own states have the same form of the defect, so a level that is quoted between two of those can include the energy of a change of form."]}, "run_times": {"this_property": ["Our DFT code, r²SCAN single point (41 atoms, 24 k-points): 41 s on 4 vCPUs (Intel Xeon).", "Our DFT code, HSE06 single point (41 atoms, 16 k-points): 83 s on 16 vCPUs (AMD EPYC).", "Our DFT code, r²SCAN single point with band energies (41 atoms, 48 k-points, bands at 4 k-points): 14 s on 16 vCPUs (AMD EPYC).", "Our DFT code, r²SCAN DFPT Γ-point phonons, permittivity and Born charges with their ground state (41 atoms, 24 k-points, further k-points of its own for the field's response): 1.9 min on 16 vCPUs (AMD EPYC).", "pydefect, finite-size charge corrections, 25 runs: 2 to 4 s each on 4 vCPUs, summing to 65 s.", "Its runs, timed or not, include those on the perfect crystal, and any on an element, but not those behind its hull of competing phases."]}}